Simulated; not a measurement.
{"formula": "Sr2MnO4", "space_group": "I4/mmm", "property": "electronic permittivity and Born charges", "method": {"name": "HSE06 perturbation theory, with the ions held, on the structure from r²SCAN+U (U = 1.7 eV on Mn), in its magnetic order and averaged over that order's domains", "program": "dft", "known_error": "In our tests of HSE06 on 15 magnetic insulators, beside four in which it gave no value or didn't finish, the electronic permittivity was typically 6% from the measured one, and no crystal's mean error was much over 10%, except in two compounds of Eu, whose values were 20 and 51% too high."}, "notes": ["The structure's stability wasn't tested in HSE06.", "The remaining notes are on the crystal's structure and ground state.", "In our tests on oxides, the gap in r²SCAN with a U missed measured ones by 0.5 eV on average, and was about as often too wide as too narrow.", "r²SCAN+U can choose the wrong magnetic order, or give one to a crystal that really has none."], "caution": "Some of these results are doubtful; see the notes after them.", "structure": {"cell": {"a": 3.789, "c": 12.494}, "sites": [["Sr", "4e", 0, 0, 0.3557], ["Mn", "2a", 0, 0, 0], ["O", "4c", 0, 0.5, 0], ["O", "4e", 0, 0, 0.1554]], "relaxed_in": "r²SCAN+U (U = 1.7 eV on Mn)", "starting_structure": "a measured one from the Crystallography Open Database"}, "values": {"electronic_permittivity": null, "refractive_index": null, "principal_refractive_indices": null, "birefringence": null, "reflectance_below_the_gap": null, "electronic_polarisability_Å3_per_formula_unit": null, "electronic_permittivity_tensor": null, "born_charges_e": null}, "ground_state": {"method": "r²SCAN+U", "program": "dft", "energy_above_hull_meV_per_atom": 0, "magnetic_order": "antiferromagnetic"}, "notes_on_the_results": {"notes": ["The numbers that follow are only as calculated, and are too unsure to count as results. The response to a field didn't converge with the k-points of our usual mesh, and a run on a finer one gave no result.", "Electronic permittivity ε∞, with the ions held: 5.04 in the plane of a and b and 4.75 along c, with a mean of 4.94. Well below the gap and above the vibrations, the mean gives a refractive index of 2.223, and the birefringence is 0.064, with the lower index for a field along c.", "Born charges in e, as means over directions: Sr +2.51, Mn +5.59 (principal values +3.91, +6.43 and +6.43), O1 −2.89 (principal values −5.85, −1.70 and −1.12), O2 −2.42 (principal values −3.53, −1.86 and −1.86).", "Where the gap without exact exchange is narrow or closed, as it is here, HSE06's electronic permittivity can be far off."]}, "run_times": {"this_property": ["HSE06 single point (14 atoms, 48 k-points, spin-polarised): 13 min on 16 vCPUs (AMD EPYC).", "HSE06 DFPT permittivity and Born charges with their ground state (14 atoms, 48 k-points, spin-polarised): 30 min on 32 vCPUs (AMD EPYC).", "PBEsol+U single point, 2 runs (14 atoms, spin-polarised): 8 s (75 k-points) and 14 s (200 k-points) on 4 vCPUs (AMD EPYC).", "PBEsol+U single point with band energies (14 atoms, 200 k-points, bands at 133 k-points, spin-polarised): 13 s on 16 vCPUs (AMD EPYC).", "PBEsol+U single point with band energies (14 atoms, 200 k-points, bands at 22 k-points, spin-polarised): 16 s on 4 vCPUs (AMD EPYC).", "HSE06 DFPT permittivity and Born charges with their ground state, unfinished (14 atoms, 256 k-points, spin-polarised): 10 h on 32 vCPUs (AMD EPYC).", "Together these used 339 vCPU-hours."]}}